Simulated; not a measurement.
{"formula": "Au6ZnGa2", "space_group": "C2/m", "property": "plasma frequency and Fermi velocity", "method": {"name": "r²SCAN", "program": "The DFT code and BoltzTraP2 26.3.1", "known_error": "In our tests on 28 metals, its plasma frequencies missed the measured ones by 13% in the median and were mostly too high, most of all in the magnets Fe and FeSn, at 1.7 and 2.6 times the measured."}, "notes": ["BoltzTraP2 interpolated the bands from 947 irreducible k-points. The sums over the Fermi surface are at 300 K, without spin–orbit coupling. The plasma frequency is Drude's, unscreened. All electrons are taken to have one mean free path λ, which isn't calculated. Correlations that make electrons heavier are left out."], "values": {"plasma_frequency_eV": 5.89, "rms_fermi_velocity_1e5_m_per_s": 9.92, "resistivity_times_mean_free_path_1e-16_ohm_m2": 14.7, "lowest_plasma_frequency_eV": 5.13, "highest_plasma_frequency_eV": 6.68, "resistivity_times_mean_free_path_along_best_axis_1e-16_ohm_m2": 11.6, "resistivity_times_mean_free_path_along_worst_axis_1e-16_ohm_m2": 18.4}, "structure": {"cell": {"a": 11.859, "b": 4.15, "c": 7.673, "beta": 116.22}, "sites": [["Au", "4i", 0.048, 0, 0.3617], ["Au", "4i", 0.2948, 0, 0.4092], ["Au", "4i", 0.4049, 0, 0.1096], ["Zn", "2a", 0, 0, 0], ["Ga", "4i", 0.2059, 0, 0.7917]], "relaxed_in": "r²SCAN", "starting_structure": "a calculated one from the Alexandria database"}, "ground_state": {"method": "r²SCAN", "program": "dft", "energy_above_hull_meV_per_atom": 79, "magnetic_order": "none"}, "notes_on_the_results": {"notes": ["The plasma frequency is 6.68 eV along b, 5.76 at 7° from a and 5.13 at 7° from the normal to the ab plane, with a root mean square of 5.89. On their own k-mesh, these sums have 0.25 states per eV and atom at the Fermi level.", "The resistivity times λ is 11.6 × 10⁻¹⁶ Ω m² along b, 15.7 at 16° from a and 18.4 at 16° from the normal to the ab plane, with a harmonic mean of 14.7."]}, "run_times": {"this_property": ["r²SCAN single point with band energies, 5 runs (9 atoms, 288 k-points): from 12 s (bands at 320 k-points) to 34 s (bands at 947 k-points) on 16 vCPUs, summing to 2.1 min.", "BoltzTraP2, band interpolation and Boltzmann transport, 3 runs (9 atoms, 5 bands): from 10 s (128 irreducible k-points) to 11 s (352 irreducible k-points) on 4 vCPUs (AMD EPYC), summing to 31 s.", "Together these used 35 vCPU-minutes."]}}